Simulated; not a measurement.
{"formula": "Pt7InSb2", "space_group": "I4/mmm", "property": "plasma frequency and Fermi velocity", "method": {"name": "r²SCAN", "program": "The DFT code and BoltzTraP2 26.3.1", "known_error": "In our tests on 28 metals, its plasma frequencies missed the measured ones by 13% in the median and were mostly too high, most of all in the magnets Fe and FeSn, at 1.7 and 2.6 times the measured."}, "notes": ["BoltzTraP2 interpolated the bands from 1872 irreducible k-points. The sums over the Fermi surface are at 300 K, without spin–orbit coupling. The plasma frequency is Drude's, unscreened. All electrons are taken to have one mean free path λ, which isn't calculated. Correlations that make electrons heavier are left out."], "structure": {"cell": {"a": 3.985, "c": 22.744}, "sites": [["Pt", "2a", 0, 0, 0], ["Pt", "4d", 0, 0.5, 0.25], ["Pt", "8g", 0, 0.5, 0.0901], ["In", "2b", 0, 0, 0.5], ["Sb", "4e", 0, 0, 0.1687]], "relaxed_in": "r²SCAN", "starting_structure": "a calculated one from the Alexandria database"}, "values": {"plasma_frequency_eV": 4.99, "rms_fermi_velocity_1e5_m_per_s": 7.77, "resistivity_times_mean_free_path_1e-16_ohm_m2": 16.3, "lowest_plasma_frequency_eV": 4.7, "highest_plasma_frequency_eV": 5.54, "resistivity_times_mean_free_path_along_best_axis_1e-16_ohm_m2": 13.8, "resistivity_times_mean_free_path_along_worst_axis_1e-16_ohm_m2": 17.9}, "ground_state": {"method": "r²SCAN", "program": "dft", "energy_above_hull_meV_per_atom": 13, "magnetic_order": "none"}, "notes_on_the_results": {"notes": ["The plasma frequency is 4.70 eV in the ab plane and 5.54 along c, with a root mean square of 4.99. On their own k-mesh, these sums have 0.29 states per eV and atom at the Fermi level.", "The resistivity times λ is 17.9 × 10⁻¹⁶ Ω m² in the ab plane and 13.8 along c, with a harmonic mean of 16.3."]}, "run_times": {"this_property": ["r²SCAN single point with band energies (10 atoms, 256 k-points, bands at 51 k-points): 19 s on 4 vCPUs (AMD EPYC).", "r²SCAN single point with band energies, 9 runs (10 atoms, 256 k-points): from 9 s (bands at 119 k-points) to 41 s (bands at 741 k-points) on 16 vCPUs (AMD EPYC), summing to 3.5 min.", "BoltzTraP2, band interpolation and Boltzmann transport, 5 runs (10 atoms, 7 bands): from 9 s (273 irreducible k-points) to 40 s (1,872 irreducible k-points) on 4 vCPUs (AMD EPYC), summing to 89 s.", "Together these used 63 vCPU-minutes."]}}